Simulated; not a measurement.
{"formula": "C3H5LiO2", "space_group": "P2_1/c", "property": "Seebeck coefficient against doping and temperature", "of": {"carriers": "holes"}, "method": {"name": "Boltzmann equation at a constant relaxation time, on HSE06's bands with spin–orbit coupling", "program": "The DFT code and BoltzTraP2 26.3.1", "known_error": "In our only tests with gaps over 1 eV in r²SCAN, on three oxides and TiCoSb, whose gaps reach 2.2 eV, it fell short of all 14 measured coefficients, typically by a third. Our tests had bands that were fitted to HSE06's levels at fewer k-points. Our checks add no k-points between the lines that a note describes, so a value can occasionally be off by several times what they show, above all where many bands cross near an edge, as in a supercell."}, "notes": ["Each mass is that of one parabolic band with as many holes and the same conductivity or Seebeck coefficient.", "The values without an axis are for grains of all orientations side by side. In so low a symmetry the axes are the conductivity's principal ones, which are found anew at each doping and temperature.", "While one sign of carrier conducts, the coefficient depends on how the relaxation time changes with energy, and not on its length. The second set of values has scattering in proportion to the density of states, which in doped crystals missed measurements by more, nearly always falling short, and sometimes had the wrong sign.", "Doping only moves the Fermi level in the static crystal's bands, which is crude at 10²¹ per cm³. Phonon drag and polarons are left out, and whether the crystal can be so doped or so heated isn't calculated.", "The remaining notes are on the crystal's structure and ground state.", "The gap in r²SCAN+rVV10 is typically 20 to 30% too narrow, by our tests."], "caution": "Some of these results are doubtful; see the notes after them.", "values": {"net_doping_per_cm3": [1e+18, 1e+19, 1e+20, 1e+21], "seebeck_coefficient_microvolt_per_K": {"300 K": [838, 639, 441, 244], "600 K": [894, 696, 498, 299], "900 K": [921, 723, 524, 325]}, "seebeck_coefficient_with_scattering_by_density_of_states_microvolt_per_K": {"300 K": [812, 614, 417, 229], "600 K": [933, 735, 537, 342], "900 K": [975, 776, 578, 380]}, "seebeck_coefficient_by_axis_microvolt_per_K": {"best conducting": {"300 K": [844, 646, 448, 252], "600 K": [899, 701, 503, 304], "900 K": [925, 726, 528, 329]}, "second": {"300 K": [839, 640, 442, 244], "600 K": [894, 696, 497, 299], "900 K": [921, 723, 525, 326]}, "third": {"300 K": [792, 593, 395, 196], "600 K": [845, 647, 448, 249], "900 K": [870, 672, 473, 274]}}, "conductivity_over_relaxation_time_1e18_per_ohm_m_s": {"300 K": [0.00092, 0.0092, 0.092, 0.86], "600 K": [0.00067, 0.0067, 0.067, 0.65], "900 K": [0.00059, 0.0059, 0.059, 0.58]}, "conductivity_over_relaxation_time_by_axis_1e18_per_ohm_m_s": {"best conducting": {"300 K": [0.0014, 0.014, 0.14, 1.3], "600 K": [0.0011, 0.011, 0.11, 1.0], "900 K": [0.00096, 0.0096, 0.096, 0.95]}, "second": {"300 K": [0.0012, 0.012, 0.11, 1.1], "600 K": [0.00083, 0.0083, 0.083, 0.81], "900 K": [0.00074, 0.0074, 0.073, 0.72]}, "third": {"300 K": [0.00022, 0.0022, 0.022, 0.19], "600 K": [0.00011, 0.0011, 0.011, 0.1], "900 K": [7.7e-05, 0.00077, 0.0076, 0.073]}}, "fermi_level_below_the_valence_band_top_eV": {"300 K": [-0.2, -0.14, -0.08, -0.02], "600 K": [-0.45, -0.33, -0.21, -0.09], "900 K": [-0.7, -0.53, -0.35, -0.16]}, "conductivity_mass_in_electron_masses": {"300 K": [31, 31, 31, 33], "600 K": [42, 42, 42, 43], "900 K": [48, 48, 48, 48]}, "seebeck_mass_in_electron_masses": {"300 K": [14, 14, 14, 14], "600 K": [11, 11, 11, 11], "900 K": [9.1, 9.1, 9.1, 9.0]}, "highest_power_factor_over_relaxation_time_1e10_W_per_m_K2_s": {"300 K": 5.2, "600 K": 5.8, "900 K": 6.2}, "doping_at_that_power_factor_per_cm3": {"300 K": 1e+21, "600 K": 1e+21, "900 K": 1e+21}, "seebeck_coefficient_at_that_power_factor_microvolt_per_K": {"300 K": 244, "600 K": 299, "900 K": 325}, "gap_of_these_bands_eV": 7.07}, "structure": {"cell": {"a": 9.455, "b": 4.931, "c": 8.365, "beta": 93.25}, "sites": [["Li", "4e", 0.0061, 0.1001, 0.3553], ["H", "4e", 0.2147, 0.1639, 0.133], ["H", "4e", 0.3188, 0.7027, 0.2007], ["H", "4e", 0.3194, 0.1903, 0.9696], ["H", "4e", 0.4268, 0.7276, 0.0368], ["H", "4e", 0.4525, 0.5453, 0.6997], ["C", "4e", 0.1512, 0.5932, 0.4413], ["C", "4e", 0.2675, 0.0424, 0.0439], ["C", "4e", 0.3725, 0.6541, 0.6254], ["O", "4e", 0.0868, 0.0472, 0.833], ["O", "4e", 0.1214, 0.6624, 0.9678]], "relaxed_in": "r²SCAN+rVV10", "starting_structure": "a measured one from the Crystallography Open Database"}, "ground_state": {"method": "r²SCAN+rVV10", "program": "dft", "energy_above_hull_meV_per_atom": 58, "magnetic_order": "none"}, "notes_on_the_results": {"notes": ["The holes are so heavy that they may hop rather than move in bands, which the calculation assumes.", "HSE06's levels were calculated at every k-point. A rough fit to them, from r²SCAN's bands, served only to choose the first of those k-points.", "The bands have a gap of 7.07 eV, against a gap of 5.70 eV in r²SCAN with spin–orbit coupling.", "Within 0.3 eV of their top, the valence bands have maxima at the zone-boundary point k = (0.5, 0, 0) (one valley), at the zone-boundary point k = (0.5, 0.5, −0.5) (one valley, 0.03 eV lower), at the zone-boundary point k = (0, 0, 0.5) (one valley, 0.04 eV lower), at the zone-boundary point k = (0.5, 0, 0) (one valley, 0.07 eV lower) and further off at other points. Here k is in the reciprocal axes of the conventional cell. Valleys with a barrier of under 15 meV between them count as one. Where two bands cross, the interpolation can make the crossing look like a valley.", "The sums count the calculated bands' states within 1.2 eV of the band edges, with BoltzTraP2's limit on the Fermi function's argument (fd._FD_XMAX) set to 60. For the second set, our script finds the mean squared velocity at each energy in bins of 0.005 meV, on up to eight randomly shifted k-meshes.", "BoltzTraP2 interpolated the bands from 485 k-points that symmetry leaves distinct, and misses further points near the edges by about 1 meV. The crystal's lattice planes lie up to 9.4 Å apart, so each k-point near a band edge was put on a line of 16 across the zone, at right angles to those planes. As a check, the sums were repeated with lines of half as many, and with a Fourier series that is smoother from one line to the next, each time with other random shifts. That changes the given tables of Seebeck coefficients and conductivities by 2% or less, with a coefficient's size taken as at least 86 μV/K and at most 500.", "The highest power factor is sought among the dopings of 10¹⁷ to 10²¹ per cm³ that give the coefficient the carriers' own sign, and leave the Fermi level within 0.5 eV of the gap. At 300, 600 and 900 K it is still rising at one of those limits.", "The remaining notes are on the crystal's structure and ground state.", "Its volume ends 5% smaller than in the measured structure from which it began. The calculation leaves out thermal and zero-point expansion."]}, "run_times": {"this_property": ["r²SCAN single point (44 atoms, 24 k-points): 13 s on 4 vCPUs (AMD EPYC).", "r²SCAN single point (44 atoms, 96 k-points): 13 s on 16 vCPUs (AMD EPYC).", "r²SCAN single point with band energies, 2 runs (44 atoms, 24 k-points): 8 s (bands at 17 k-points) and 11 s (bands at 68 k-points) on 16 vCPUs (AMD EPYC).", "r²SCAN+SOC single point with band energies, 4 runs (44 atoms, 24 k-points): from 29 s (bands at 67 k-points) to 56 s (bands at 35 k-points) on 16 vCPUs, summing to 2.6 min.", "Gaussian-process model of a hybrid's correction to the bands, 4 runs: 1 to 2 s each on 4 vCPUs (Intel Xeon), summing to 7 s.", "HSE06+SOC single point with band energies, 3 runs (44 atoms, 12 k-points, light settings): from 3.2 min (bands at 12 k-points) to 4.6 min (bands at 18 k-points) on 16 vCPUs (Intel Xeon), summing to 12 min.", "HSE06+SOC single point with band energies, 6 runs (44 atoms, 12 k-points, light settings): from 24 min to 40 min (both of those: bands at 101 k-points) on 16 vCPUs (Intel Xeon), summing to 2.9 h.", "BoltzTraP2, band interpolation and Boltzmann transport, 3 runs (44 atoms, 18 bands): from 24 s (249 irreducible k-points) to 31 s (485 irreducible k-points) on 4 vCPUs (AMD EPYC), summing to 83 s.", "BoltzTraP2, band interpolation and search for valleys (44 atoms, 18 bands, 78 irreducible k-points): 4 s on 4 vCPUs (AMD EPYC).", "Together these used 50 vCPU-hours."]}}